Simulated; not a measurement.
{"formula": "CuZn2GaSe4", "space_group": "I-42m", "property": "self-trapping of a carrier as a small polaron", "of": {"carrier": "hole"}, "method": {"name": "r²SCAN supercell at one k-point, searched from several distortions in PBEsol, with the carrier's self-interaction avoided by taking its energy from an orbital of the distorted, neutral cell and its forces from a run with a twentieth of it", "program": "VASP 6.6.1, with our DFT code for the permittivities", "known_error": "In 34 cases in oxides and halides, of which only three were free holes, it agreed with measurement on whether a carrier traps itself."}, "notes": ["A starting distortion around a single atom was calculated for Cu and Se, and for no other element.", "The remaining notes are on the crystal's structure and ground state.", "r²SCAN puts Cu's and Ag's filled d levels too high, so such a compound's gap is typically 0.6 to 1.1 eV too narrow, and can close."], "values": {"trapping_energy_eV": 0.0}, "structure": {"cell": {"a": 5.641, "c": 11.197}, "sites": [["Cu", "2a", 0, 0, 0], ["Zn", "4d", 0, 0.5, 0.25], ["Ga", "2b", 0, 0, 0.5], ["Se", "8i", 0.2492, 0.2492, 0.1226]], "relaxed_in": "r²SCAN", "starting_structure": "a calculated one from the Materials Project"}, "ground_state": {"method": "r²SCAN", "program": "our DFT code", "energy_above_hull_meV_per_atom": 4, "magnetic_order": "none"}, "notes_on_the_results": {"notes": ["The supercell has 48 atoms, and its images lie 10.5 Å apart. In that cell, at one mean-value k-point, away from Γ, VASP relaxed five starting distortions with PBEsol, in which none bound the hole, and then the likeliest of them with r²SCAN. In r²SCAN, at that k-point, the undistorted cell's highest filled orbital is 53% on Cu and 40% on Se, counting only what lies within spheres about the atoms.", "No self-trapped hole was found. From the likeliest starting structure it spread too far to count as localised in both functionals, even when the forces that it exerts on the atoms were artificially increased. So the trapping energy is given as 0. A large polaron, wider than the cell, isn't ruled out."]}, "run_times": {"this_property": ["Our DFT code, r²SCAN single point (8 atoms, 75 k-points): 8 s on 4 vCPUs (Intel Xeon 6975P-C).", "Our DFT code, r²SCAN DFPT Γ-point phonons, permittivity and Born charges with their ground state (8 atoms, 147 k-points, 8×8×8 k-mesh for the density and further k-points of its own for the field's response): 67 s on 16 vCPUs (AMD EPYC)."]}}